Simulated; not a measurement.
{"formula": "YNiGe3", "space_group": "Cmmm", "property": "Seebeck coefficient against doping and temperature", "of": {"carriers": "electrons"}, "method": {"name": "Boltzmann equation at a constant relaxation time, on HSE06's bands with spin–orbit coupling, as our own script fitted them to its levels and r²SCAN's", "program": "The DFT code and BoltzTraP2 26.3.1", "known_error": "In our tests on five undoped semimetals at 300 K, it had the wrong sign in two, and missed the measured coefficients by 8 to 79 μV/K, while it gave another, Fe₂VAl, a false gap of about 1 eV. In later tests with the DFT code on ScAs and WSi₂, whose bands overlap by over 1 eV, it had the right signs, and missed their small coefficients by up to 7 μV/K. Our only test on a doped crystal whose bands overlap by over 0.1 eV in r²SCAN was Cu₃SbSe₄, which is really a semiconductor, and there it missed measured coefficients by up to 370 μV/K."}, "notes": ["Each mass is that of one parabolic band with as many electrons and the same conductivity or Seebeck coefficient. Those are of the electrons alone, and count the undoped crystal's own among them. The Seebeck mass is null where no such band was found.", "The values without an axis are for grains of all orientations side by side.", "While one sign of carrier conducts, the coefficient depends on how the relaxation time changes with energy, and not on its length. The second set of values has scattering in proportion to the density of states, which in doped crystals missed measurements by more, nearly always falling short, and sometimes had the wrong sign. Among undoped semimetals it had the measured sign in CoSi, NbP, NbAs, TaAs and ScAs, but on r²SCAN's bands not in Fe₂VAl.", "Doping only moves the Fermi level in the static crystal's bands, which is crude at 10²¹ per cm³. Phonon drag and polarons are left out, and whether the crystal can be so doped or so heated isn't calculated."], "caution": "Some of these results are doubtful; see the notes after them.", "structure": {"cell": {"a": 4.073, "b": 21.48, "c": 4.082}, "sites": [["Y", "4i", 0, 0.1685, 0], ["Ni", "4j", 0, 0.39, 0.5], ["Ge", "4i", 0, 0.4428, 0], ["Ge", "4j", 0, 0.0574, 0.5], ["Ge", "4j", 0, 0.2837, 0.5]], "relaxed_in": "r²SCAN", "starting_structure": "a calculated one from the Materials Project"}, "values": {"seebeck_coefficient_microvolt_per_K": null}, "ground_state": {"method": "r²SCAN", "program": "dft", "energy_above_hull_meV_per_atom": 0, "magnetic_order": "none"}, "notes_on_the_results": {"notes": ["The interpolation misses further points by about 16 meV and puts a band edge 70 meV beyond every calculated level, which is more than our check allows. So the figures are only a guide, and aren't counted as this crystal's values.", "The bands are r²SCAN's, corrected by a fit to HSE06's own levels at 66 k-points. Near the edges the fit misses a point that is left out of it by about 19 meV, on average.", "The bands have an overlap of 2.85 eV, against an overlap of 2.12 eV in r²SCAN with spin–orbit coupling. A narrow gap or an overlap can change much with the method, and these results with it. HSE06 was made self-consistent on a thin k-mesh, which can widen a narrow gap by about 0.05 eV.", "Within 0.3 eV of their bottom, the conduction bands have minima at the zone-boundary point k = (0.5, 0.5, 0.5) (one valley). Here k is in the reciprocal axes of the conventional cell. Valleys with a barrier of under 15 meV between them count as one.", "BoltzTraP2 interpolated the bands from 813 k-points that symmetry leaves distinct, and misses further points in and around the overlap by about 16 meV.", "If the real crystal has a gap, even HSE06 may leave it too narrow or closed, since the structure was relaxed without one, which can move the bonds that set it.", "The undoped crystal's own electrons and holes change the coefficient by 10 μV/K or more up to 10²¹ per cm³ at 300 K, up to 10²¹ at 600 K and up to 10²¹ at 900 K, and the second set's often at heavier doping and lower temperature too. Those values, of which some even have their sign reversed, hang on the overlap, and on giving electrons and holes the same relaxation time.", "The undoped values hang on the overlap, and the coefficient above all on the assumption that electrons and holes have the same relaxation time.", "No doping that was calculated gives the coefficient the carriers' own sign, so they have no power factor."]}, "run_times": {"this_property": ["r²SCAN+SOC single point with band energies, 15 runs (10 atoms, 280 k-points): from 22 s (bands at 11 k-points) to 51 s (bands at 89 k-points) on 16 vCPUs (AMD EPYC), summing to 8.5 min.", "Gaussian-process model of a hybrid's correction to the bands, 5 runs: 1 to 2 s each on 4 vCPUs (Intel Xeon), summing to 6 s.", "HSE06+SOC single point with band energies, 5 runs (10 atoms, 36 k-points, light settings): from 8.4 min (bands at 9 k-points) to 11 min (bands at 12 k-points) on 16 vCPUs (AMD EPYC), summing to 49 min.", "BoltzTraP2, band interpolation and Boltzmann transport (10 atoms, 20 bands, 813 irreducible k-points): 45 s on 4 vCPUs (Intel Xeon).", "BoltzTraP2, band interpolation and search for valleys (10 atoms, 20 bands, 813 irreducible k-points): 31 s on 4 vCPUs (Intel Xeon).", "Together these used 16 vCPU-hours."]}}